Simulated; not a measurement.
{"formula": "SrAgScSe2S", "space_group": "Cmcm", "property": "band gap under pressure", "method": {"name": "r²SCAN, from cells of slightly less and more volume with the shape and atoms relaxed, at 0 K", "program": "dft", "known_error": "In our tests of r²SCAN on nine mostly stiff crystals without moments, the gap's dE/d ln V was on average 1.0 eV from the measured one and its dE/dP 7 meV per GPa, though a soft crystal's error per GPa can be many times that."}, "notes": ["The remaining notes are on the crystal's structure and ground state.", "r²SCAN puts Cu's and Ag's filled d levels too high, so such a compound's gap is typically 0.6 to 1.1 eV too narrow, and can close."], "values": {"gap_slope_with_pressure_meV_per_GPa": -29.1, "gap_slope_with_log_volume_eV": 1.64, "least_direct_gap_slope_with_log_volume_eV": 1.1, "hydrostatic_bulk_modulus_GPa": 56.4}, "structure": {"cell": {"a": 4.052, "b": 13.466, "c": 10.151}, "sites": [["Ag", "4c", 0, 0.4721, 0.25], ["Sr", "4c", 0, 0.744, 0.25], ["Sc", "4a", 0, 0, 0], ["Se", "8f", 0, 0.3619, 0.0443], ["S", "4c", 0, 0.0802, 0.25]], "relaxed_in": "r²SCAN", "starting_structure": "a calculated one from the Open Quantum Materials Database"}, "ground_state": {"method": "r²SCAN", "program": "dft", "energy_above_hull_meV_per_atom": 68, "band_gap_eV": 1.34, "magnetic_order": "none"}, "notes_on_the_results": {"notes": ["With 2% less and more volume (steps of 0.02 in ln V), and the shape and atoms relaxed, the pressure changes by +1.18 and −1.08 GPa, which is a bulk modulus of 56.4 GPa. Each 1% of volume changes a by 0.29%, b by 0.39% and c by 0.32%.", "The r²SCAN gap changes by −33 meV when squeezed and by +32 meV when stretched, so dE/d ln V is 1.64 eV and dE/dP is −29.1 meV per GPa.", "The least direct gap changes by −22 meV when squeezed and by +22 meV when stretched, so its dE/d ln V is 1.10 eV and its dE/dP is −19.5 meV per GPa."]}, "run_times": {"this_property": ["r²SCAN relaxation in a fixed cell, 6 runs (12 atoms, 144 k-points): from 9 s (1 step) to 17 s (5 steps) on 16 vCPUs, summing to 84 s.", "r²SCAN single point with band energies, 3 runs (12 atoms, 48 k-points, bands at 31 k-points): 13 to 22 s each on 4 vCPUs (AMD EPYC), summing to 49 s.", "Together these used 26 vCPU-minutes."]}}